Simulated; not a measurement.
{"formula": "Ti2Pd3In2", "space_group": "R-3m", "property": "optical response and colour of a metal", "method": {"name": "r²SCAN", "program": "dft", "known_error": "In our tests on 21 metals, its reflectance near 633 nm missed the measured one by 4 percentage points in the median, but by 19 to 28 in copper, TiN and AuAl₂, and in an earlier test by 38 in VN."}, "notes": ["The spectrum is that of independent particles, without local fields or spin–orbit coupling. The free electrons' damping isn't calculated, but taken as 0.1 eV. The transitions between bands are smeared by 0.1 eV, and their lifetimes, which would smooth peaks and dips, are left out.", "A reflectance is a flat surface's at normal incidence, and the colour is that of its mirror reflection in daylight. They and ε are means over polarisations. The film is free-standing and has that mean ε, and the sunlight is AM1.5G. The sphere is far smaller than the wavelength, and a value for a range is a mean over photon energy. The dip is the lowest clear local minimum from 390 to 750 nm, and its place is only rough.", "These are the figures of the magnetic order that is given, and can change much with that order. The plasma energy and colour can be far off if the moments are false.", "The lowest plasmon is taken as the first energy at which ε₁ rises through zero with an ε₂ under 2, or under 5 if that zero is sharp. The strongest peak of energy loss can lie far higher. Over 8 eV ε₁ often grazes zero, so the plasmon can be many eV wide, and another zero could have counted. Its energy hasn't been tested against measurement."], "caution": "The crystal's structure or ground state is in some doubt; see the notes after the results.", "values": {"unscreened_plasma_energy_of_free_electrons_eV": 2.37, "least_unscreened_plasma_energy_over_polarisations_eV": 2.0, "polarisation_of_plasmon_and_onset": "along c", "lowest_plasmon_eV": 11.42, "interband_onset_eV": null, "reflectance_percent": {"450 nm": 45, "550 nm": 51, "633 nm": 54, "650 nm": 54}, "permittivity_at_633_nm": {"ε1": 0.84, "ε2": 22}, "dip_in_reflectance": {"wavelength_nm": 450, "reflectance_percent": 45}, "interband_ε2": {"0.5 eV": 69, "0.75 eV": 41, "1 eV": 35, "1.25 eV": 27, "1.5 eV": 27, "2 eV": 21, "3 eV": 17, "5 eV": 8.1}, "colour_CIELAB": {"L*": 77, "a*": 1, "b*": 5, "C*": 6}, "sunlight_absorbed_by_an_opaque_piece_percent": 45, "daylight_through_a_10_nm_film_percent": 25, "width_of_hyperbolic_range_eV": 0.0, "absorption_of_a_small_sphere_in_water_um2_per_um3": {"400 to 700 nm": 13, "700 to 1350 nm": 4.8}, "mean_interband_ε2_from_800_to_2500_nm": 37}, "structure": {"cell": {"a": 4.481, "c": 21.742}, "sites": [["Ti", "6c", 0, 0, 0.3801], ["Pd", "3a", 0, 0, 0], ["Pd", "6c", 0, 0, 0.2606], ["In", "6c", 0, 0, 0.1302]], "relaxed_in": "r²SCAN", "starting_structure": "a calculated one from the Alexandria database"}, "ground_state": {"method": "r²SCAN", "program": "dft", "energy_above_hull_meV_per_atom": 83, "magnetic_order": "antiferromagnetic", "kind_of_order_is_decided_in_this_method": false}, "notes_on_the_results": {"notes": ["The free electrons' plasma energy is 2.37 eV (2.0 across c and 3.0 along c). The plasmon is given for light polarised along c, where the crystal conducts best. That polarisation's ε₁ first rises through zero at 1.12 eV, but with an ε₂ of 24 that is too damped to count as a plasmon. The lowest zero that is sharp, or has little loss, is the plasmon at 11.42 eV.", "For light polarised along c, the ε₂ of the transitions between bands is already over 1 at 0.3 eV, the lowest energy that is looked at, so no onset is given. A clear window, in which it stays under 1 just above the plasmon, is looked for only where the plasmon lies under 5 eV.", "At 633 nm, by axis, ε is 2.8 + 20i across c and −3.2 + 26i along c. Depending on the polarisation, it reflects 51% across c and 60% along c, a contrast of 9 points.", "The absorption of a small sphere of it in water has no strong, clear peak between 0.5 and 5 eV, but rises to 66 μm² per μm³ by 5 eV. The sphere's plasmon needs ε₁ near −3.5 and a small ε₂.", "From 0.3 eV, the lowest energy that is looked at, to 1.12 eV, ε₁ is negative for one polarisation and positive for another, and that is the widest of several such stretches. But to count as hyperbolic it has to be larger in size than ε₂ in both, and no such range is 0.05 eV wide. Within that stretch it comes nearest at 0.84 eV, where ε is 12 + 37i across c and −12 + 37i along c.", "The remaining notes are on the crystal's structure and ground state.", "The magnetic order is undecided, since the lowest states are too close to rank with confidence. Only some starts reach its moments, and DFT often gives such a metal moments that the real one lacks, so this one's may not be real."]}, "run_times": {"this_property": ["r²SCAN single point with independent-particle optics (7 atoms, 864 k-points, 116 bands, k·p interpolation between the k-points, spin-polarised): 2.6 min on 4 vCPUs (Intel Xeon)."]}}